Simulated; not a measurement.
{"material": "amorphous Ti₀.₈Ho₀.₂O₁.₉ on Si", "family": "amorphous insulators on silicon, germanium and other cubic channels", "design": {"channel": "Si", "host": "Ti", "guest": "Ho", "share": 0.2, "nitrogen": 0}, "what": "one periodic stack of amorphous Ti₀.₈Ho₀.₂O₁.₉ and Si(001), with two interfaces", "formula": "Ho8Ti32O92Si88", "method": "A stack is periodic, with two abrupt interfaces on Si(001), and has no native oxide, interlayer, hydrogen or fixed charge. The insulator has just enough extra anions to take the electrons of the faces' cut bonds. The insulator was melted and quenched between the faces by the learned potential PET-MAD, with every mass set to 25 u, under restraints that keep the channel whole, its back bonds free of anions, the anions apart and the film unpolarised. Then r²SCAN relaxed it for up to about eight steps at one k-point, with the channel's inner planes held, and lined up the two sides by the potentials at their atoms. The insulator's edges are medians over 6 cells of the glass alone, which PET-MAD quenched and r²SCAN relaxed. They are from PBE0 with 1/ε∞ of exact exchange, in one snapshot of PET-MAD's zero-point and 300 K vibrations. The channel's edges are HSE06's at r²SCAN's lattice, with the valence edge raised as spin–orbit coupling raises r²SCAN's. The code is our DFT code, but for the channel's lattice and spin–orbit shift and the glass's ε∞, which are VASP's.", "check_against_measurements": {"summary": "This method failed its check, against internal photoemission from one group on 12 channels and photoemission from seven groups on silicon. Between channels, a change in the insulator's conduction edge over the channel's valence edge was 0.68 eV off (root mean square), where 0.5 was allowed and predicting no change gives 0.70. A change of insulator was 0.69 eV off for electrons, against 0.64, and 0.87 for holes, against 0.92. Without silica, both were about twice as far off as predicting no change. Against internal photoemission, the conduction edges of insulators other than silica lay 0.5 eV too low on silicon, on average, and 0.5 eV too high on germanium. Barriers for holes were 0.7 eV too high on average, and Al₂O₃'s and HfO₂'s on silicon 0.9 to 2.3 eV too high. Nine of the alloy channels weren't compared, SiGe among them. The channel's gap, which the barrier for electrons subtracts, is unchecked, as are the density, the permittivity and the bonds.", "properties": {}}, "known_limit": "Where our DFT code holds a lanthanide's 4f shell in the core, it uses pslibrary's PAW files with an added f projector. That projector was set by agreement with VASP, so a repeat in VASP isn't wholly independent.", "caveats": ["The potential feels no long-range field, and it sets where the ions near the interface end up, and so the interface's dipole. Melting eight pairs again in r²SCAN moved their mean barriers by up to 0.7 eV, and the standard errors leave that out.", "A stack has a gap if r²SCAN gives it over 0.3 eV at its one k-point. The others are averaged in, and the mean is unsound if they are the majority.", "The learned potential treated Ho as Y. DFT has Ho with its 4f shell in the core, so the edges leave out any 4f levels.", "By our own rule, a cell is partly crystallised if its cations' strongest Bragg peak is over half a perfect crystal's. Glassy ones have 0.15 to 0.4 of it, and some lie between.", "The hybrid's gaps of these glasses can miss those of real films by about 2 eV either way. Silica's is 9.9 eV against a measured 8.9 (Afanas'ev and Stesmans, 2000)."], "against_photoemission": "This very pair wasn't compared. In the check's TiO₂ on Si, the barrier for holes is 1.13 eV above one group's measured value. This design may miss by another amount.", "this_stack": {"electron_barrier_ev": null, "hole_barrier_ev": null, "r2scan_gap_at_one_k_point_ev": 0.169}, "mean_of_all_stacks": {"electron_barrier_ev": null, "hole_barrier_ev": null, "percent_with_a_gap": 20.0}, "partly_crystallised": false, "strongest_bragg_peak_of_the_cations": 0.295, "mean_atom_of_the_channel_faces": {"bonds_to_insulator_anions": 2.0, "bonds_to_insulator_cations": 0.062, "bonds_along_the_face": 0.0, "share_with_under_four_bonds": 0.0}, "largest_force_left_ev_angstrom": 0.062, "quench_ps": 14.1, "structure_from_learned_potential": {"lattice_angstrom": [[10.88, 0.0, 0.0], [0.0, 10.88, 0.0], [0.0, 0.0, 30.381]], "sites_fractional": [["Si", 0.9703, 0.9784, 0.4445], ["Si", 0.2768, 0.2754, 0.4541], ["Si", 0.9715, 0.4819, 0.4509], ["Si", 0.2625, 0.7738, 0.4493], ["Si", 0.4689, 0.9881, 0.4517], ["Si", 0.7671, 0.2685, 0.4495], ["Si", 0.4727, 0.5, 0.4416], ["Si", 0.7562, 0.7752, 0.4483], ["Si", 0.1237, 0.3762, 0.4082], ["Si", 0.3725, 0.1322, 0.405], ["Si", 0.1215, 0.8763, 0.4029], ["Si", 0.3618, 0.6353, 0.3993], ["Si", 0.6229, 0.378, 0.4048], ["Si", 0.87, 0.1285, 0.4021], ["Si", 0.6168, 0.8849, 0.4045], ["Si", 0.8678, 0.6263, 0.4054], ["Si", 0.0038, 0.2506, 0.3597], ["Si", 0.2484, 0.0038, 0.3593], ["Si", 0.998, 0.7471, 0.3592], ["Si", 0.2435, 0.4973, 0.3586], ["Si", 0.5009, 0.2505, 0.3591], ["Si", 0.7464, 0.0014, 0.3582], ["Si", 0.5012, 0.7529, 0.3582], ["Si", 0.7478, 0.5014, 0.3589], ["Si", 0.125, 0.125, 0.3133], ["Si", 0.375, 0.375, 0.3133], ["Si", 0.125, 0.625, 0.3133], ["Si", 0.375, 0.875, 0.3133], ["Si", 0.625, 0.125, 0.3133], ["Si", 0.875, 0.375, 0.3133], ["Si", 0.625, 0.625, 0.3133], ["Si", 0.875, 0.875, 0.3133], ["Si", 0.0, 0.0, 0.2686], ["Si", 0.25, 0.25, 0.2686], ["Si", 0.0, 0.5, 0.2686], ["Si", 0.25, 0.75, 0.2686], ["Si", 0.5, 0.0, 0.2686], ["Si", 0.75, 0.25, 0.2686], ["Si", 0.5, 0.5, 0.2686], ["Si", 0.75, 0.75, 0.2686], ["Si", 0.125, 0.375, 0.2238], ["Si", 0.375, 0.125, 0.2238], ["Si", 0.125, 0.875, 0.2238], ["Si", 0.375, 0.625, 0.2238], ["Si", 0.625, 0.375, 0.2238], ["Si", 0.875, 0.125, 0.2238], ["Si", 0.625, 0.875, 0.2238], ["Si", 0.875, 0.625, 0.2238], ["Si", 0.0, 0.25, 0.1791], ["Si", 0.25, 0.0, 0.1791], ["Si", 0.0, 0.75, 0.1791], ["Si", 0.25, 0.5, 0.1791], ["Si", 0.5, 0.25, 0.1791], ["Si", 0.75, 0.0, 0.1791], ["Si", 0.5, 0.75, 0.1791], ["Si", 0.75, 0.5, 0.1791], ["Si", 0.125, 0.125, 0.1343], ["Si", 0.375, 0.375, 0.1343], ["Si", 0.125, 0.625, 0.1343], ["Si", 0.375, 0.875, 0.1343], ["Si", 0.625, 0.125, 0.1343], ["Si", 0.875, 0.375, 0.1343], ["Si", 0.625, 0.625, 0.1343], ["Si", 0.875, 0.875, 0.1343], ["Si", 0.0019, 0.9988, 0.0862], ["Si", 0.2528, 0.2475, 0.0881], ["Si", 0.9978, 0.5019, 0.0917], ["Si", 0.2531, 0.7473, 0.0896], ["Si", 0.4997, 0.0014, 0.0884], ["Si", 0.7594, 0.2434, 0.0876], ["Si", 0.5041, 0.4977, 0.0883], ["Si", 0.7515, 0.7497, 0.0876], ["Si", 0.1193, 0.3763, 0.0484], ["Si", 0.3797, 0.1274, 0.0404], ["Si", 0.133, 0.8717, 0.0433], ["Si", 0.3791, 0.6239, 0.0438], ["Si", 0.6374, 0.3753, 0.0446], ["Si", 0.8845, 0.1219, 0.0364], ["Si", 0.6252, 0.8754, 0.043], ["Si", 0.886, 0.6277, 0.0439], ["Si", 0.0003, 0.2755, 0.9935], ["Si", 0.279, 0.9712, 0.9981], ["Si", 0.0292, 0.7305, 0.9965], ["Si", 0.223, 0.5192, 0.0057], ["Si", 0.5306, 0.2403, 0.9982], ["Si", 0.724, 0.0189, 0.9956], ["Si", 0.4852, 0.7639, 0.9975], ["Si", 0.7901, 0.476, 0.0015], ["O", 0.7985, 0.0276, 0.8655], ["Ti", 0.4115, 0.4599, 0.5313], ["Ti", 0.5499, 0.4239, 0.6137], ["O", 0.2115, 0.7181, 0.4935], ["Ti", 0.5647, 0.6994, 0.5371], ["Ti", 0.9371, 0.7859, 0.8909], ["O", 0.6525, 0.7889, 0.5806], ["O", 0.2778, 0.2155, 0.6205], ["O", 0.2439, 0.2929, 0.8056], ["Ho", 0.0275, 0.335, 0.8197], ["Ti", 0.481, 0.3858, 0.8991], ["O", 0.909, 0.6247, 0.7668], ["O", 0.7477, 0.9538, 0.9486], ["O", 0.5007, 0.0426, 0.5], ["O", 0.5016, 0.3167, 0.9531], ["O", 0.2969, 0.2367, 0.8881], ["O", 0.9809, 0.1002, 0.5902], ["O", 0.143, 0.7624, 0.6227], ["O", 0.5409, 0.701, 0.9519], ["Ti", 0.6837, 0.9279, 0.8918], ["Ti", 0.2697, 0.1876, 0.6821], ["O", 0.8721, 0.8401, 0.8145], ["Ti", 0.0758, 0.6518, 0.6626], ["Ti", 0.7912, 0.2011, 0.7399], ["O", 0.452, 0.3509, 0.7824], ["O", 0.5313, 0.5498, 0.566], ["O", 0.713, 0.6553, 0.7003], ["O", 0.9036, 0.336, 0.6147], ["O", 0.3516, 0.9233, 0.6368], ["O", 0.7021, 0.4761, 0.6287], ["Ti", 0.7898, 0.5473, 0.7377], ["O", 0.3979, 0.5668, 0.7353], ["O", 0.5252, 0.2796, 0.8542], ["O", 0.0301, 0.9229, 0.8718], ["Ti", 0.3045, 0.4205, 0.7668], ["O", 0.2675, 0.4987, 0.5553], ["Ti", 0.2998, 0.7099, 0.7683], ["O", 0.8961, 0.1275, 0.6886], ["O", 0.8695, 0.3741, 0.4595], ["O", 0.112, 0.4318, 0.8769], ["Ti", 0.8292, 0.7932, 0.5837], ["O", 0.8552, 0.6247, 0.5803], ["O", 0.4527, 0.1161, 0.7731], ["O", 0.463, 0.327, 0.5611], ["Ho", 0.6706, 0.0735, 0.5414], ["O", 0.7996, 0.0647, 0.7805], ["O", 0.3959, 0.8343, 0.7869], ["Ti", 0.9351, 0.0169, 0.8302], ["O", 0.6058, 0.4977, 0.8804], ["O", 0.498, 0.5725, 0.4882], ["O", 0.4847, 0.7245, 0.6502], ["O", 0.0161, 0.535, 0.4965], ["O", 0.3475, 0.4762, 0.8917], ["O", 0.0277, 0.9693, 0.7695], ["O", 0.2569, 0.2175, 0.5019], ["Ti", 0.8707, 0.4983, 0.622], ["Ti", 0.4985, 0.8529, 0.6128], ["O", 0.019, 0.6651, 0.8721], ["O", 0.7523, 0.7548, 0.8941], ["Ti", 0.3808, 0.2101, 0.8255], ["O", 0.2113, 0.1167, 0.7343], ["O", 0.336, 0.7887, 0.8713], ["O", 0.3388, 0.0427, 0.8416], ["Ho", 0.4332, 0.9329, 0.7209], ["O", 0.1331, 0.6249, 0.9825], ["Ti", 0.052, 0.0766, 0.7255], ["O", 0.3084, 0.7697, 0.7106], ["O", 0.1257, 0.0273, 0.6677], ["O", 0.603, 0.9318, 0.6587], ["Ho", 0.221, 0.4148, 0.6219], ["O", 0.3699, 0.8765, 0.4584], ["O", 0.8673, 0.8741, 0.4579], ["O", 0.3779, 0.3936, 0.4664], ["O", 0.0224, 0.0325, 0.4909], ["Ti", 0.8887, 0.1749, 0.6294], ["O", 0.6574, 0.2702, 0.7719], ["Ti", 0.4353, 0.8983, 0.8479], ["O", 0.9961, 0.815, 0.557], ["Ti", 0.2026, 0.3523, 0.917], ["Ho", 0.2163, 0.6219, 0.8667], ["O", 0.6266, 0.1305, 0.9853], ["Ti", 0.9893, 0.7779, 0.7646], ["Ti", 0.7302, 0.9069, 0.7841], ["O", 0.6157, 0.8801, 0.8292], ["O", 0.182, 0.9877, 0.5697], ["Ti", 0.0012, 0.9809, 0.5473], ["O", 0.6155, 0.8745, 0.74], ["O", 0.7212, 0.2068, 0.4941], ["O", 0.0339, 0.1476, 0.8444], ["O", 0.044, 0.7541, 0.7075], ["O", 0.5242, 0.9588, 0.8977], ["O", 0.8875, 0.3731, 0.9828], ["O", 0.8372, 0.8544, 0.7326], ["Ti", 0.0126, 0.3762, 0.7144], ["O", 0.0576, 0.5345, 0.6097], ["O", 0.9399, 0.5302, 0.6806], ["Ti", 0.5056, 0.2314, 0.7365], ["O", 0.8216, 0.3583, 0.8301], ["O", 0.4409, 0.7925, 0.5557], ["O", 0.984, 0.2265, 0.7538], ["O", 0.1138, 0.3, 0.676], ["O", 0.6783, 0.5171, 0.7816], ["O", 0.0808, 0.2552, 0.9479], ["Ti", 0.7257, 0.8189, 0.6908], ["Ti", 0.6683, 0.387, 0.8191], ["O", 0.2112, 0.5611, 0.6757], ["O", 0.8319, 0.3742, 0.7256], ["O", 0.5148, 0.0489, 0.5913], ["O", 0.6558, 0.1557, 0.7049], ["O", 0.3463, 0.3186, 0.7119], ["O", 0.4138, 0.4874, 0.6418], ["O", 0.9725, 0.7823, 0.9507], ["O", 0.5502, 0.2764, 0.6409], ["O", 0.1118, 0.4344, 0.7557], ["O", 0.2629, 0.4273, 0.9667], ["O", 0.1442, 0.7439, 0.7892], ["O", 0.2158, 0.0177, 0.9541], ["Ho", 0.18, 0.0577, 0.8888], ["O", 0.7326, 0.1336, 0.6116], ["Ti", 0.5856, 0.1139, 0.6448], ["Ti", 0.1892, 0.9248, 0.626], ["Ti", 0.6568, 0.628, 0.9178], ["O", 0.4322, 0.1143, 0.687], ["O", 0.8245, 0.9523, 0.5502], ["O", 0.3823, 0.8667, 0.9844], ["Ti", 0.376, 0.6224, 0.6807], ["Ho", 0.34, 0.1254, 0.5581], ["O", 0.6849, 0.7405, 0.4937], ["Ho", 0.1004, 0.641, 0.546], ["O", 0.8358, 0.8244, 0.6409], ["O", 0.744, 0.5455, 0.9565], ["O", 0.2885, 0.558, 0.804]]}, "structure_after_r2scan": {"lattice_angstrom": [[10.88, 0.0, 0.0], [0.0, 10.88, 0.0], [0.0, 0.0, 30.381]], "sites_fractional": [["Si", 0.9714, 0.9749, 0.443], ["Si", 0.2758, 0.2761, 0.4531], ["Si", 0.9672, 0.4796, 0.4527], ["Si", 0.2601, 0.7729, 0.4491], ["Si", 0.4656, 0.9864, 0.4508], ["Si", 0.7679, 0.2632, 0.4513], ["Si", 0.4748, 0.4996, 0.4402], ["Si", 0.7549, 0.7767, 0.4466], ["Si", 0.1209, 0.3776, 0.4094], ["Si", 0.3712, 0.1324, 0.4049], ["Si", 0.1212, 0.8737, 0.4021], ["Si", 0.361, 0.6346, 0.3996], ["Si", 0.6244, 0.3745, 0.406], ["Si", 0.8711, 0.1286, 0.4027], ["Si", 0.6152, 0.8858, 0.404], ["Si", 0.8662, 0.6237, 0.4063], ["Si", 0.0038, 0.2509, 0.3597], ["Si", 0.2479, 0.0027, 0.3589], ["Si", 0.9962, 0.7447, 0.359], ["Si", 0.2425, 0.4964, 0.3586], ["Si", 0.5011, 0.2501, 0.3591], ["Si", 0.7471, 0.0019, 0.3581], ["Si", 0.5, 0.7523, 0.3579], ["Si", 0.7472, 0.4995, 0.3591], ["Si", 0.125, 0.125, 0.3133], ["Si", 0.375, 0.375, 0.3133], ["Si", 0.125, 0.625, 0.3133], ["Si", 0.375, 0.875, 0.3133], ["Si", 0.625, 0.125, 0.3133], ["Si", 0.875, 0.375, 0.3133], ["Si", 0.625, 0.625, 0.3133], ["Si", 0.875, 0.875, 0.3133], ["Si", 0.0, 0.0, 0.2686], ["Si", 0.25, 0.25, 0.2686], ["Si", 0.0, 0.5, 0.2686], ["Si", 0.25, 0.75, 0.2686], ["Si", 0.5, 0.0, 0.2686], ["Si", 0.75, 0.25, 0.2686], ["Si", 0.5, 0.5, 0.2686], ["Si", 0.75, 0.75, 0.2686], ["Si", 0.125, 0.375, 0.2238], ["Si", 0.375, 0.125, 0.2238], ["Si", 0.125, 0.875, 0.2238], ["Si", 0.375, 0.625, 0.2238], ["Si", 0.625, 0.375, 0.2238], ["Si", 0.875, 0.125, 0.2238], ["Si", 0.625, 0.875, 0.2238], ["Si", 0.875, 0.625, 0.2238], ["Si", 0.0, 0.25, 0.1791], ["Si", 0.25, 0.0, 0.1791], ["Si", 0.0, 0.75, 0.1791], ["Si", 0.25, 0.5, 0.1791], ["Si", 0.5, 0.25, 0.1791], ["Si", 0.75, 0.0, 0.1791], ["Si", 0.5, 0.75, 0.1791], ["Si", 0.75, 0.5, 0.1791], ["Si", 0.125, 0.125, 0.1343], ["Si", 0.375, 0.375, 0.1343], ["Si", 0.125, 0.625, 0.1343], ["Si", 0.375, 0.875, 0.1343], ["Si", 0.625, 0.125, 0.1343], ["Si", 0.875, 0.375, 0.1343], ["Si", 0.625, 0.625, 0.1343], ["Si", 0.875, 0.875, 0.1343], ["Si", 0.002, 0.9999, 0.0873], ["Si", 0.2548, 0.2454, 0.0881], ["Si", 0.0022, 0.4983, 0.0918], ["Si", 0.2546, 0.7454, 0.0895], ["Si", 0.5002, 0.9992, 0.0883], ["Si", 0.7595, 0.2425, 0.0878], ["Si", 0.5039, 0.4971, 0.0884], ["Si", 0.7496, 0.75, 0.0889], ["Si", 0.1263, 0.3748, 0.0472], ["Si", 0.378, 0.1225, 0.0401], ["Si", 0.1339, 0.8752, 0.0453], ["Si", 0.3786, 0.619, 0.0425], ["Si", 0.6353, 0.3731, 0.045], ["Si", 0.8839, 0.1196, 0.0367], ["Si", 0.6253, 0.8727, 0.0426], ["Si", 0.882, 0.6251, 0.0473], ["Si", 0.9994, 0.2748, 0.9965], ["Si", 0.2777, 0.9668, 0.997], ["Si", 0.0235, 0.733, 0.004], ["Si", 0.2205, 0.5213, 0.0022], ["Si", 0.5298, 0.2344, 0.0001], ["Si", 0.7231, 0.0163, 0.9959], ["Si", 0.485, 0.7608, 0.9979], ["Si", 0.7908, 0.4737, 0.0042], ["O", 0.787, 0.0313, 0.8662], ["Ti", 0.4106, 0.4622, 0.5289], ["Ti", 0.5511, 0.4225, 0.6102], ["O", 0.206, 0.7223, 0.4943], ["Ti", 0.5671, 0.7007, 0.536], ["Ti", 0.9442, 0.7711, 0.8996], ["O", 0.6549, 0.7892, 0.5798], ["O", 0.2943, 0.2102, 0.6181], ["O", 0.2526, 0.2741, 0.8024], ["Ho", 0.0398, 0.3084, 0.8155], ["Ti", 0.4983, 0.3675, 0.899], ["O", 0.9095, 0.6176, 0.7655], ["O", 0.7443, 0.9491, 0.9484], ["O", 0.4973, 0.0388, 0.5003], ["O", 0.4886, 0.3096, 0.9554], ["O", 0.2853, 0.2106, 0.8857], ["O", 0.9931, 0.1172, 0.5816], ["O", 0.1861, 0.7211, 0.621], ["O", 0.5422, 0.6948, 0.9521], ["Ti", 0.6835, 0.9161, 0.8926], ["Ti", 0.2949, 0.1904, 0.6783], ["O", 0.878, 0.8448, 0.8106], ["Ti", 0.088, 0.6288, 0.659], ["Ti", 0.8031, 0.1913, 0.7372], ["O", 0.4633, 0.3434, 0.7868], ["O", 0.5311, 0.5504, 0.565], ["O", 0.7051, 0.6387, 0.7018], ["O", 0.8957, 0.3292, 0.6154], ["O", 0.3442, 0.9168, 0.6379], ["O", 0.7024, 0.4792, 0.6261], ["Ti", 0.7952, 0.5357, 0.7371], ["O", 0.3985, 0.558, 0.7352], ["O", 0.5348, 0.2525, 0.8567], ["O", 0.0147, 0.9136, 0.8775], ["Ti", 0.3197, 0.4113, 0.7688], ["O", 0.2667, 0.5016, 0.5536], ["Ti", 0.2973, 0.6999, 0.7686], ["O", 0.902, 0.1231, 0.6828], ["O", 0.867, 0.3706, 0.464], ["O", 0.1179, 0.4079, 0.8729], ["Ti", 0.8366, 0.7937, 0.5866], ["O", 0.8674, 0.6283, 0.5814], ["O", 0.4562, 0.107, 0.7729], ["O", 0.4591, 0.3298, 0.5593], ["Ho", 0.6746, 0.0487, 0.5378], ["O", 0.8049, 0.0562, 0.7788], ["O", 0.3943, 0.8294, 0.783], ["Ti", 0.9198, 0.0041, 0.8339], ["O", 0.6184, 0.4838, 0.8822], ["O", 0.5014, 0.5727, 0.4873], ["O", 0.4851, 0.7214, 0.653], ["O", 0.0117, 0.5364, 0.4983], ["O", 0.3613, 0.4392, 0.8844], ["O", 0.0322, 0.9491, 0.7516], ["O", 0.2586, 0.2185, 0.5016], ["Ti", 0.8713, 0.4935, 0.6216], ["Ti", 0.4939, 0.8511, 0.6125], ["O", 0.0435, 0.6582, 0.8836], ["O", 0.7587, 0.7451, 0.895], ["Ti", 0.3847, 0.1943, 0.8276], ["O", 0.2325, 0.0704, 0.7145], ["O", 0.3451, 0.7646, 0.8668], ["O", 0.346, 0.0239, 0.841], ["Ho", 0.4144, 0.9282, 0.7161], ["O", 0.1262, 0.6321, 0.9883], ["Ti", 0.0585, 0.0555, 0.7105], ["O", 0.2988, 0.7536, 0.7099], ["O", 0.0874, 0.9723, 0.6563], ["O", 0.5988, 0.9267, 0.6572], ["Ho", 0.2291, 0.4056, 0.6168], ["O", 0.3684, 0.8744, 0.4596], ["O", 0.866, 0.8745, 0.4583], ["O", 0.3778, 0.3953, 0.4658], ["O", 0.0311, 0.0217, 0.4898], ["Ti", 0.8908, 0.1668, 0.6236], ["O", 0.667, 0.2555, 0.772], ["Ti", 0.4419, 0.8792, 0.8442], ["O", 0.0212, 0.8242, 0.5741], ["Ti", 0.2002, 0.334, 0.9157], ["Ho", 0.2316, 0.5942, 0.8725], ["O", 0.6276, 0.129, 0.9843], ["Ti", 0.9914, 0.7715, 0.7575], ["Ti", 0.728, 0.9013, 0.7797], ["O", 0.6207, 0.8674, 0.8275], ["O", 0.1952, 0.9847, 0.566], ["Ti", 0.0139, 0.982, 0.547], ["O", 0.6053, 0.8761, 0.7373], ["O", 0.7241, 0.1913, 0.495], ["O", 0.0405, 0.1235, 0.8405], ["O", 0.0387, 0.7341, 0.7017], ["O", 0.5239, 0.936, 0.8969], ["O", 0.8887, 0.3731, 0.9846], ["O", 0.8241, 0.8367, 0.7314], ["Ti", 0.0246, 0.3594, 0.7127], ["O", 0.0595, 0.5182, 0.6085], ["O", 0.9403, 0.5161, 0.6789], ["Ti", 0.518, 0.2204, 0.7379], ["O", 0.8359, 0.3381, 0.8288], ["O", 0.4405, 0.7911, 0.5565], ["O", 0.9994, 0.2085, 0.748], ["O", 0.1311, 0.2841, 0.6742], ["O", 0.6891, 0.5002, 0.7829], ["O", 0.0824, 0.2546, 0.9511], ["Ti", 0.7079, 0.8036, 0.6903], ["Ti", 0.6823, 0.3695, 0.819], ["O", 0.2127, 0.5324, 0.6766], ["O", 0.8437, 0.3622, 0.7273], ["O", 0.5168, 0.0382, 0.5899], ["O", 0.6689, 0.1552, 0.702], ["O", 0.3643, 0.3099, 0.715], ["O", 0.4148, 0.4782, 0.6404], ["O", 0.9614, 0.7848, 0.9586], ["O", 0.5636, 0.2691, 0.6333], ["O", 0.1168, 0.4193, 0.755], ["O", 0.2464, 0.4633, 0.9533], ["O", 0.1412, 0.7392, 0.785], ["O", 0.2134, 0.008, 0.9521], ["Ho", 0.1835, 0.0316, 0.8854], ["O", 0.7395, 0.1131, 0.6065], ["Ti", 0.5932, 0.1071, 0.6415], ["Ti", 0.1842, 0.8937, 0.6178], ["Ti", 0.6598, 0.6204, 0.9188], ["O", 0.4529, 0.1134, 0.6858], ["O", 0.8403, 0.9387, 0.549], ["O", 0.3813, 0.8618, 0.9834], ["Ti", 0.3743, 0.6143, 0.6803], ["Ho", 0.3481, 0.118, 0.5531], ["O", 0.6821, 0.7491, 0.4931], ["Ho", 0.1033, 0.6387, 0.5461], ["O", 0.8235, 0.8202, 0.6435], ["O", 0.7467, 0.5447, 0.9587], ["O", 0.2871, 0.5488, 0.8052]]}, "definitions": "The barrier for holes is the channel's valence edge less the insulator's, and that for electrons is the insulator's conduction edge less the channel's. By our own rule, the glass's valence edge passes over one filled level for every 20 anions, which in oxides usually puts it 0.2 to 0.7 eV under the highest, and with nitrogen can put it further. Its conduction edge passes over up to as many empty levels that are spread over fewer than ten atoms.", "notes_on_the_results": {"why_null": "Most of this design's stacks have no gap, so charge can cross their interfaces and pin the line-up. The mean barriers are left null, as are those of each stack with no gap."}, "run_times": ["r²SCAN and HSE06 on the channel's crystal in our DFT code (8 atoms): 26 s on 16 vCPUs (Intel Xeon).", "melt, quench and vibrations of the glass with PET-MAD, 6 runs (116 atoms): 2,146 to 2,711 s each on 4 vCPUs (AMD EPYC).", "r²SCAN relaxation of the glass in our DFT code, 6 runs (116 atoms): 405 to 907 s each on 16 vCPUs (AMD EPYC, Intel Xeon).", "levels of the glass in our DFT code, once with HSE06 and twice with dielectric-dependent PBE0, 6 runs (116 atoms): 540 to 1,099 s each on 16 vCPUs (AMD EPYC, Intel Xeon).", "melt and quench of the insulator on the channel with PET-MAD, 10 runs (220 atoms): 567 to 1,197 s each on 16 vCPUs (AMD EPYC, Intel Xeon).", "r²SCAN relaxation of the stack in our DFT code, 10 runs (220 atoms): 163 to 429 s each on 16 vCPUs (AMD EPYC, Intel Xeon)."]}